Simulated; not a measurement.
{"formula": "CaCo4In6", "space_group": "I-42m", "property": "orbital make-up of the electronic states", "method": {"name": "r²SCAN, with Löwdin's projections of the states", "program": "our DFT code", "known_error": "In our tests on 61 crystals, our DFT code and VASP agreed within 0.05 eV on a centre and 1 point on a share nine times in ten, but another choice of orbitals often changes a share by 10 to 60% of itself, and typically moves a centre by 0.1 eV, or by 0.3 for an early metal's d and 0.7 for a metal's p."}, "notes": ["Our DFT code projects the states on free atoms' orbitals, made orthogonal by Löwdin's method, and our own script averages over energy, so counts and shares are approximate.", "A shell's centre is the mean energy of the middle 80% of its filled states, over all its element's atoms, and its marks are the means around their 10% and 90% points. Its count includes its share of the bonds, so a formally empty shell has one too.", "Energies are from the Fermi level, and states are counted down to −12 eV, or −17 for In 5s and In 5p. A shell may have gaps between its marks, so its centre is a mean and needn't be a level. Weight in a distant band can pull a mark far out, and the centre too.", "Densities of states are of both spins, and are converged to about 5%, except beside narrow peaks and in dips. Those at the Fermi level are averaged over about 0.1 eV, so beside a steep edge they take in its tail.", "The rest of the states lies in shells that aren't named, such as most elements' outer s, or in no orbital, as between the atoms. Most metals' empty p shells aren't projected on, so their neighbours' counts and shares take in part of that weight.", "The empty d shell of Ca is projected on for the shares, and not for the counts.", "The d shell of Ca is wide enough to take in part of the neighbours' states, so its weight at the Fermi level can be too high.", "These states are calculated without spin–orbit coupling, which would split In 5p.", "The remaining notes are on the crystal's structure and ground state.", "r²SCAN puts the magnetic metals Cr, Fe and Co too low in energy beside many of their compounds, so one that has been made can seem unstable, most of all where that element is among its competing phases.", "r²SCAN can give a metal moments that are too large, or that the real one lacks, and can choose the wrong order."], "caution": "The crystal's structure or ground state is in some doubt; see the notes after the results.", "structure": {"cell": {"a": 6.74, "c": 9.606}, "sites": [["Ca", "2a", 0, 0, 0], ["Co", "8i", 0.149, 0.149, 0.4357], ["In", "4c", 0, 0.5, 0], ["In", "8i", 0.1873, 0.1873, 0.7178]], "relaxed_in": "r²SCAN", "starting_structure": "a calculated one from the Alexandria database"}, "values": {"filled_shells": {"Co 3d": {"electrons_per_atom": 7.8, "centre_eV": -2.32, "lower_mark_eV": -4.0, "upper_mark_eV": -0.7}, "In 5s": {"electrons_per_atom": 1.3, "centre_eV": -5.46, "lower_mark_eV": -8.3, "upper_mark_eV": -1.9}, "In 5p": {"electrons_per_atom": 2.2, "centre_eV": -3.01, "lower_mark_eV": -7.1, "upper_mark_eV": -0.6}}, "states_at_the_fermi_level_per_eV_per_atom": 0.15, "mean_states_per_eV_per_atom_in_ranges_from_the_fermi_level": {"−1.5 to 0 eV": 0.78, "−0.3 to 0 eV": 0.38, "0 to 0.3 eV": 0.46, "0 to 1.5 eV": 0.55}, "shares_at_the_fermi_level_percent": {"Co 3d": 67, "In 5p": 24, "In 5s": 3, "Ca 3d": 3, "the rest": 3}, "states_at_the_fermi_level_per_eV_per_atom_of_its_element": {"Ca 3d": 0.049, "Co 3d": 0.28, "In 5s": 0.009, "In 5p": 0.066}}, "ground_state": {"method": "r²SCAN", "program": "our DFT code", "energy_above_hull_meV_per_atom": 81, "magnetic_order": "antiferromagnetic"}, "notes_on_the_results": {"notes": ["Within 1.5 eV of the Fermi level the density of states, per eV and atom and averaged over about 0.1 eV, is highest (1.11) at −1.45 eV. Within 1.5 eV of the Fermi level it is lowest (0.15) at the Fermi level.", "The remaining notes are on the crystal's structure and ground state.", "In its magnetic order, a distortion shifts atoms by up to 0.06 Å, which is averaged out in the structure that is given."]}, "run_times": {"this_property": ["Our DFT code, r²SCAN single point with density of states, 2 runs (22 atoms, 144 k-points, 700-point k-mesh for the density of states, spin-polarised): 4.9 to 5.0 min each on 16 vCPUs (Intel Xeon).", "Of these, the runs added for the analysis of the shells (methods run: r²SCAN) used 80 vCPU-minutes.", "Of these, the runs added for the analysis of the Fermi level (methods run: r²SCAN) used 78 vCPU-minutes.", "A calculation may also rest on runs that weren't added for it."]}}